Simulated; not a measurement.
{"formula": "Cr6Rh5Ir", "space_group": "Immm", "property": "altermagnetism and spin splitting", "method": {"name": "r²SCAN", "program": "dft", "known_error": "Its classing of a given order agreed with a second analysis for all 137 antiferromagnets in our tests, so it is as sure as the calculated order and structure."}, "notes": ["The values leave out spin–orbit coupling.", "The remaining notes are on the crystal's structure and ground state.", "r²SCAN puts the magnetic metals Cr, Fe and Co too low in energy beside many of their compounds, so one that has been made can seem unstable, most of all where that element is among its competing phases.", "r²SCAN can give a metal moments that are too large, or that the real one lacks, and can choose the wrong order.", "r²SCAN's large moments on Cr made several metals' volumes over 5% too large in our tests."], "values": {"is_altermagnet": false, "largest_spin_moment_within_a_sphere_μB": 2.88}, "structure": {"cell": {"a": 3.847, "b": 7.358, "c": 11.536}, "sites": [["Cr", "4g", 0, 0.2504, 0], ["Cr", "8l", 0, 0.2499, 0.3335], ["Rh", "2b", 0, 0.5, 0.5], ["Rh", "4i", 0, 0, 0.166], ["Rh", "4j", 0.5, 0, 0.333], ["Ir", "2c", 0.5, 0.5, 0]], "relaxed_in": "r²SCAN", "starting_structure": "a calculated one from the Alexandria database"}, "ground_state": {"method": "r²SCAN", "program": "dft", "energy_above_hull_meV_per_atom": 10, "magnetic_order": "antiferromagnetic"}, "notes_on_the_results": {"notes": ["In the calculated order, spins are opposed in all of the Cr1–Cr2 pairs at 2.72 Å and in all of the Cr2–Cr2 pairs at 2.72 Å. An element's sites are numbered as they come in the structure. The real crystal's pattern can be another.", "It isn't an altermagnet, since a translation takes one spin's atoms to the other's, which makes the two spins' bands the same at every k-point. None of the orders that were searched is one."]}}